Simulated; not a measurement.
{"formula": "Tl2O", "space_group": "R-3m", "property": "relaxed structure and ground state", "method": {"name": "optB86b-vdW", "program": "VASP 6.6.1", "in_general": "The crystal is relaxed with density functional theory in VASP, a plane-wave PAW code, using optB86b-vdW, a nonlocal van der Waals functional, with spin. DFT starts from a learned potential's guess (PET-MAD or PET-OMat) where that lies near the starting structure, and from the starting structure too where the guess goes far. A few collinear magnetic orders are tried wherever a moment survives, and the relaxation keeps the starting symmetry unless such an order lowers it. All this is at 0 K, for perfectly ordered crystals, without zero-point energy, spin–orbit coupling or a Hubbard U. VASP gives the energies, forces and stresses, and our own optimiser moves the atoms and the cell, with the stress corrected for the finite cutoff.", "caveats": ["Spin–orbit coupling, which is left out, may narrow or close this gap. In our tests on 202 insulators with thallium, pooled over methods from PBE and r²SCAN to hybrids and G₀W₀, it took 0.15 eV off the gap in the median, and up to 1.0."]}, "values": {"volume_Å3_per_atom": 23.16, "density_g_per_cm3": 10.15, "formation_energy_eV_per_atom": -0.644, "band_gap_eV": 0.51, "least_direct_gap_eV": 0.57, "magnetic_order": "none"}, "structure": {"cell": {"a": 3.552, "c": 38.149}, "sites": [["Tl", "6c", 0, 0, 0.1228], ["Tl", "6c", 0, 0, 0.2898], ["O", "6c", 0, 0, 0.4166]], "relaxed_in": "optB86b-vdW", "starting_structure": "a measured one from the Crystallography Open Database", "before_relaxation": {"space_group": "R-3m", "cell": {"a": 3.516, "c": 37.84}, "sites": [["Tl", "6c", 0, 0, 0.123], ["Tl", "6c", 0, 0, 0.29], ["O", "6c", 0, 0, 0.417]]}}, "measured": ["Measured at an unlisted temperature: a = 3.516 Å and c = 37.840 Å (Sabrowsky, Zeitschrift für anorganische und allgemeine Chemie 381, 266, 1971; COD 1528007). The relaxed volume is 2.9% larger. In the measured cell, the relaxed fractional coordinates put every atom within 0.02 Å of its measured place."], "notes_on_the_results": {"notes": ["Relaxed Tl₂O: space group R-3m, 6 atoms in the primitive cell, 23.16 Å³ per atom, 10.15 g/cm³", "Neighbours: Tl1 has 3 O at 2.55 Å [TlO₃ trigonal pyramid]. Tl2 has 3 O at 2.55 Å [TlO₃ trigonal pyramid]. O has 6 Tl at 2.55 Å [OTl₆ octahedron]. The shortest Tl–Tl distance is 3.55 Å.", "The strongest bonds, judged by their lengths, form layers, and the shortest contact between those is Tl–Tl at 3.90 Å.", "Formation energy: −0.644 eV per atom, from hcp Tl (space group P6_3/mmc) and O₂ molecules.", "Magnetism: no moments survive from a start with parallel spins.", "Band gap (optB86b-vdW): 0.51 eV, indirect, from Γ to the zone-boundary point k = (0.5, 0, 0.5). The least direct gap is 0.57 eV, at Γ. Spin–orbit coupling, which is left out, may narrow or close this gap. In our tests on 202 insulators with thallium, pooled over methods from PBE and r²SCAN to hybrids and G₀W₀, it took 0.15 eV off the gap in the median, and up to 1.0. Here k is in the reciprocal axes of the conventional cell."]}, "run_times": {"this_calculation": ["VASP, optB86b-vdW single point (6 atoms, 49 k-points, spin-polarised, light settings): 33 s on 16 vCPUs (AMD EPYC).", "The learned potential PET-OMat, finite-difference Hessian to precondition DFT's relaxation, 2 runs (6 atoms): 14 to 18 s each on 4 vCPUs (AMD EPYC).", "VASP, optB86b-vdW relaxation, 2 runs (6 atoms): 90 s (169 k-points, 3 steps) and 2.9 min (100 k-points, 5 steps) on 16 vCPUs (AMD EPYC).", "VASP, optB86b-vdW single point with band energies (6 atoms, 169 k-points, bands at 162 k-points): 83 s on 16 vCPUs (AMD EPYC).", "Together these used 1.7 vCPU-hours."]}}